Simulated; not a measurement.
{"formula": "MnAl2Se3S", "space_group": "P1", "property": "surface energy and band edges", "of": {"face": "(0 1 -1)", "terminations": ["Se, with Al at 0.55 Å beneath it as cut", "Se, with Mn at 0.68 Å beneath it as cut"]}, "method": {"name": "r²SCAN on a slab", "program": "dft"}, "notes": ["The cut breaks 2.9 Al–Se (2.40 Å) and 2.9 Mn–Se (2.55 Å) bonds per nm², for the two new faces together.", "The slab's two sides differ, so its energy and stress are their means, and any pair of numbers is in the order of the terminations.", "The slab is bare and stoichiometric. A learned potential (PET-OMat) chose its cut.", "The remaining notes are on the crystal's structure and ground state.", "r²SCAN can choose the wrong magnetic order, or give one to a crystal that really has none."], "caution": "Some of these results are doubtful; see the notes after them.", "values": {"mean_surface_energy_J_per_m2": null, "ionisation_energy_eV": null, "electron_affinity_eV": null}, "structure": {"cell": {"a": 5.628, "b": 5.679, "c": 6.631, "alpha": 115.28, "beta": 114.29, "gamma": 90.54}, "sites": [["Mn", "1a", 0, 0, 0], ["Al", "1a", 0.2418, 0.7312, 0.4868], ["Al", "1a", 0.4846, 0.4861, 0.9951], ["Se", "1a", 0.1123, 0.5899, 0.7261], ["Se", "1a", 0.6003, 0.1188, 0.7272], ["Se", "1a", 0.8598, 0.8613, 0.2601], ["S", "1a", 0.3692, 0.389, 0.2463]], "relaxed_in": "r²SCAN", "starting_structure": "a calculated one from the Open Quantum Materials Database", "slab": {"atoms": 42, "thickness_A": 30.1, "surface_cell": {"a": 5.63, "b": 6.64, "gamma": 114.8}}}, "ground_state": {"method": "r²SCAN", "program": "dft", "energy_above_hull_meV_per_atom": 3, "magnetic_order": "antiferromagnetic"}, "notes_on_the_results": {"notes": ["As cut, the slab has an electric field inside, from a polar cut or from charge that passes between its sides, and it wasn't relaxed. Another termination of this face needn't have one. Such a field tilts a slab's levels, and makes its energy depend on its thickness. So its figures are unreliable, and none is given as a value.", "The remaining notes are on the crystal's structure and ground state.", "Without a U, the gap in r²SCAN of a compound with moments on an open d shell can be several times too narrow."], "on_the_method": {"known_error": "None applies, since it gives no value."}}, "run_times": {"this_property": ["The learned potential PET-OMat, first guess at the structure, which DFT may not use (14 atoms): 10 s on 4 vCPUs (AMD EPYC).", "The learned potential PET-OMat, screening and relaxations of candidate slabs, 6 runs (at most 96 atoms): from 65 s (1 face) to 3.5 min (13 faces) on 16 vCPUs, summing to 12 min.", "r²SCAN single point, 34 runs (spin-polarised): from 7 s (14 atoms, 40 k-points) to 8.9 min (70 atoms, 45 k-points, cell with vacuum) on 16 vCPUs, summing to 85 min.", "r²SCAN relaxation in a fixed cell, 2 runs (4 k-points, spin-polarised, cell with vacuum): 77 s (56 atoms, 6 steps) and 3.7 min (84 atoms, 7 steps) on 16 vCPUs.", "r²SCAN single point with band energies (84 atoms, 9 k-points, bands at 14 k-points, spin-polarised, cell with vacuum): 6.3 min on 16 vCPUs (AMD EPYC).", "r²SCAN single point with band energies (14 atoms, 24 k-points, bands at 1 k-point, spin-polarised): 17 s on 4 vCPUs (AMD EPYC).", "HSE06 single point with band energies (14 atoms, 24 k-points, bands at 5 k-points, spin-polarised): 54 s on 16 vCPUs (AMD EPYC).", "HSE06 single point (56 atoms, 4 k-points, spin-polarised, cell with vacuum): 5.5 min on 16 vCPUs (AMD EPYC).", "Together these used 31 vCPU-hours.", "These runs were for 10 cuts of its faces together."]}}